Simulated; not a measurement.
{"formula": "Ni3Sn4", "space_group": "R-3m", "property": "orbital make-up of the electronic states", "method": {"name": "r²SCAN, with Löwdin's projections of the states", "program": "our DFT code", "known_error": "In our tests on 61 crystals, our DFT code and VASP agreed within 0.05 eV on a centre and 1 point on a share nine times in ten, but another choice of orbitals often changes a share by 10 to 60% of itself, and typically moves a centre by 0.1 eV, or by 0.3 for an early metal's d and 0.7 for a metal's p."}, "notes": ["Our DFT code projects the states on free atoms' orbitals, made orthogonal by Löwdin's method, and our own script averages over energy, so counts and shares are approximate.", "A shell's centre is the mean energy of the middle 80% of its filled states, over all its element's atoms, and its marks are the means around their 10% and 90% points. Its count includes its share of the bonds, so a formally empty shell has one too.", "Energies are from the Fermi level, and states are counted down to −12 eV, or −17 for Sn 5s and Sn 5p. A shell may have gaps between its marks, so its centre is a mean and needn't be a level. Weight in a distant band can pull a mark far out, and the centre too.", "Densities of states are of both spins, and are converged to about 5%, except beside narrow peaks and in dips. Those at the Fermi level are averaged over about 0.1 eV, so beside a steep edge they take in its tail.", "The rest of the states lies in shells that aren't named, such as most elements' outer s, or in no orbital, as between the atoms. Most metals' empty p shells aren't projected on, so their neighbours' counts and shares take in part of that weight.", "These states are calculated without spin–orbit coupling, which would split Sn 5p.", "The remaining notes are on the crystal's structure and ground state.", "r²SCAN puts grey tin, the reference for Sn, about 0.1 eV per atom too far below white tin, the metal (against the real difference in Mehl et al., arXiv:2010.07168). So a metal's formation energy can be about 0.1 eV too high for each Sn atom, as our fit to measured intermetallics also finds, with a wide scatter. That changes its energy above the hull only where elemental Sn is a competing phase."], "caution": "The crystal's structure or ground state is in some doubt; see the notes after the results.", "structure": {"cell": {"a": 4.1, "c": 26.272}, "sites": [["Ni", "3a", 0, 0, 0], ["Ni", "6c", 0, 0, 0.0951], ["Sn", "6c", 0, 0, 0.2014], ["Sn", "6c", 0, 0, 0.3789]], "relaxed_in": "r²SCAN", "starting_structure": "a calculated one from the Alexandria database"}, "values": {"filled_shells": {"Ni 3d": {"electrons_per_atom": 8.9, "centre_eV": -2.03, "lower_mark_eV": -3.3, "upper_mark_eV": -1.0}, "Sn 5s": {"electrons_per_atom": 1.5, "centre_eV": -7.53, "lower_mark_eV": -10.4, "upper_mark_eV": -2.8}, "Sn 5p": {"electrons_per_atom": 2.7, "centre_eV": -3.63, "lower_mark_eV": -8.2, "upper_mark_eV": -0.9}}, "states_at_the_fermi_level_per_eV_per_atom": 0.35, "mean_states_per_eV_per_atom_in_ranges_from_the_fermi_level": {"−1.5 to 0 eV": 0.91, "−0.3 to 0 eV": 0.39, "0 to 0.3 eV": 0.34, "0 to 1.5 eV": 0.37}, "shares_at_the_fermi_level_percent": {"Ni 3d": 45, "Sn 5p": 42, "Sn 5s": 7, "the rest": 6}, "states_at_the_fermi_level_per_eV_per_atom_of_its_element": {"Ni 3d": 0.37, "Sn 5s": 0.046, "Sn 5p": 0.26}}, "ground_state": {"method": "r²SCAN", "program": "our DFT code", "energy_above_hull_meV_per_atom": 12, "magnetic_order": "none"}, "notes_on_the_results": {"notes": ["Within 1.5 eV of the Fermi level the density of states, per eV and atom and averaged over about 0.1 eV, is highest (1.85) at −1.45 eV. Within 1.5 eV of the Fermi level it is lowest (0.33) at +0.20 eV.", "The remaining notes are on the crystal's structure and ground state.", "Another structure of this formula, a measured one (COD 2106093) in space group C2/m, lies 5 meV per atom below the crystal."]}, "run_times": {"this_property": ["Our DFT code, r²SCAN single point with density of states (7 atoms, 10×10×10 k-mesh, 19×19×19 k-mesh for the density of states): 31 s on 16 vCPUs (AMD EPYC)."]}}